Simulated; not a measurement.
{"formula": "La3Mg2In", "space_group": "P4/mmm", "property": "orbital make-up of the electronic states", "method": {"name": "r²SCAN, with Löwdin's projections of the states", "program": "our DFT code", "known_error": "In our tests on 61 crystals, our DFT code and VASP agreed within 0.05 eV on a centre and 1 point on a share nine times in ten, but another choice of orbitals often changes a share by 10 to 60% of itself, and typically moves a centre by 0.1 eV, or by 0.3 for an early metal's d and 0.7 for a metal's p."}, "notes": ["Our DFT code projects the states on free atoms' orbitals, made orthogonal by Löwdin's method, and our own script averages over energy, so counts and shares are approximate.", "A shell's centre is the mean energy of the middle 80% of its filled states, over all its element's atoms, and its marks are the means around their 10% and 90% points. Its count includes its share of the bonds, so a formally empty shell has one too.", "Energies are from the Fermi level, and states are counted down to −12 eV, or −17 for La 5d, In 5s and In 5p. A shell may have gaps between its marks, so its centre is a mean and needn't be a level. Weight in a distant band can pull a mark far out, and the centre too.", "Densities of states are of both spins, and are converged to about 5%, except beside narrow peaks and in dips. Those at the Fermi level are averaged over about 0.1 eV, so beside a steep edge they take in its tail.", "The rest of the states lies in shells that aren't named, such as most elements' outer s, or in no orbital, as between the atoms. Most metals' empty p shells aren't projected on, so their neighbours' counts and shares take in part of that weight.", "The d shell of La is wide enough to take in part of the neighbours' states, so its weight in the filled states and at the Fermi level can be too high.", "The f shell of La is empty in the free atom, so its count is mixed in from other states, and its weight in the filled states and at the Fermi level depends much on the projection.", "These states are calculated without spin–orbit coupling, which would split In 5p."], "caution": "The crystal's structure or ground state is in some doubt; see the notes after the results.", "structure": {"cell": {"a": 3.964, "c": 11.996}, "sites": [["La", "1a", 0, 0, 0], ["La", "2g", 0, 0, 0.3368], ["Mg", "2h", 0.5, 0.5, 0.1644], ["In", "1d", 0.5, 0.5, 0.5]], "relaxed_in": "r²SCAN", "starting_structure": "a calculated one from the Alexandria database"}, "values": {"filled_shells": {"La 5d": {"electrons_per_atom": 2.5, "centre_eV": -1.2, "lower_mark_eV": -3.3, "upper_mark_eV": -0.2}, "La 4f": {"electrons_per_atom": 0.1, "centre_eV": -0.7, "lower_mark_eV": -2.2, "upper_mark_eV": -0.1}, "In 5s": {"electrons_per_atom": 1.2, "centre_eV": -5.36, "lower_mark_eV": -6.2, "upper_mark_eV": -3.7}, "In 5p": {"electrons_per_atom": 2.0, "centre_eV": -1.43, "lower_mark_eV": -3.2, "upper_mark_eV": -0.3}}, "states_at_the_fermi_level_per_eV_per_atom": 1.16, "mean_states_per_eV_per_atom_in_ranges_from_the_fermi_level": {"−1.5 to 0 eV": 0.9, "−0.3 to 0 eV": 1.11, "0 to 0.3 eV": 1.0, "0 to 1.5 eV": 1.1}, "shares_at_the_fermi_level_percent": {"La 5d": 67, "In 5p": 10, "La 4f": 6, "In 5s": 1, "the rest": 16}, "states_at_the_fermi_level_per_eV_per_atom_of_its_element": {"La 5d": 1.55, "La 4f": 0.15, "In 5s": 0.036, "In 5p": 0.68}}, "ground_state": {"method": "r²SCAN", "program": "our DFT code", "energy_above_hull_meV_per_atom": 34, "magnetic_order": "ferromagnetic", "kind_of_order_is_decided_in_this_method": false}, "notes_on_the_results": {"notes": ["Within 1.5 eV of the Fermi level the density of states, per eV and atom and averaged over about 0.1 eV, is highest (1.81) at +1.05 eV. Within 1.5 eV of the Fermi level it is lowest (0.25) at +0.50 eV.", "The remaining notes are on the crystal's structure and ground state.", "Another structure of this formula, one from Alexandria in space group Cmmm, lies 15 meV per atom below the crystal.", "The magnetic order is undecided, since the lowest states are too close to rank with confidence. DFT often gives a metal weak moments that the real one lacks, so this one's may not be real."]}, "run_times": {"this_property": ["Our DFT code, r²SCAN single point with density of states, 2 runs (6 atoms, 1,734-point k-mesh for the density of states, spin-polarised): 51 s (243 k-points) and 2.5 min (980 k-points) on 16 vCPUs (Intel Xeon)."]}}